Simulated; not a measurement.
{"formula": "Sn2SbSe3", "space_group": "Immm", "property": "relaxed structure and formation energy", "method": {"name": "r²SCAN+rVV10", "program": "dft"}, "notes": ["A learned potential took the relaxation's first steps, and DFT finished it. No distortion of lower symmetry was looked for, except any that an order of spins or orbitals brings, so the crystal may be unstable against one.", "The values with spin–orbit coupling rest on a further run, with no atom moved. All the others leave it out.", "The hull is built from a list of measured and predicted phases of these elements, in the same method. Most of those were relaxed by a learned potential and then loosely by DFT, which in a few left the potential's cell as it was.", "The states at the Fermi level are averaged over about 0.1 eV.", "A label such as Se1 counts that element's sites, in the structure's order.", "The formation energy is relative to grey Sn, rhombohedral Sb and trigonal Se.", "Our list of phases has no other structure of this formula, so none was compared."], "values": {"formation_energy_eV_per_atom": -0.266, "energy_above_hull_meV_per_atom": 133, "cohesive_energy_eV_per_atom": 3.24, "band_gap_eV": 0.0, "states_at_fermi_level_per_eV_per_atom": 0.32, "unenhanced_sommerfeld_coefficient_mJ_per_K2_per_mol_of_atoms": 0.74, "density_g_per_cm3": 6.21, "volume_Å3_per_atom": 26.57, "magnetic_order": "none", "formation_energy_with_spin_orbit_eV_per_atom": -0.262, "band_gap_with_spin_orbit_eV": 0.0, "states_at_fermi_level_with_spin_orbit_per_eV_per_atom": 0.31, "dimensions_of_bonding": 3, "is_polar": false, "nearest_neighbours_Å": {"Sb–Se": 2.92, "Sn–Se": 2.96}, "neighbours": {"Sn": "6 Se (2 at 2.96, 2 at 3.01 and 2 at 3.03 Å) [SnSe₆ octahedron, angles 87 to 94°]", "Sb": "6 Se (4 at 2.92 and 2 at 3.03 Å) [SbSe₆ octahedron, angles 84 to 96°]", "Se1": "4 Sn at 2.96 Å and 2 Sb at 3.03 Å", "Se2": "2 Sb at 2.92 Å and 4 Sn (2 at 3.01 and 2 at 3.03 Å)"}, "lowest_mixture_of_other_formulas": [{"formula": "SnSe", "space_group": "Pnma", "share_of_atoms": 0.667, "formation_energy_eV_per_atom": -0.478, "structure_is_from": "the Materials Project"}, {"formula": "Sb2Se3", "space_group": "Pnma", "share_of_atoms": 0.278, "formation_energy_eV_per_atom": -0.289, "structure_is_from": "the Materials Project"}, {"formula": "Sb", "share_of_atoms": 0.056}], "energy_above_that_mixture_meV_per_atom": 133}, "structure": {"cell": {"a": 4.332, "b": 6.058, "c": 12.15}, "sites": [["Sn", "4i", 0, 0, 0.3342], ["Sb", "2a", 0, 0, 0], ["Se", "2d", 0.5, 0, 0.5], ["Se", "4j", 0.5, 0, 0.1617]], "relaxed_in": "r²SCAN+rVV10", "before_relaxation": {"source": "a calculated one from the Alexandria database", "space_group": "Immm", "cell": {"a": 4.208, "b": 6.139, "c": 12.804}, "sites": [["Sn", "4i", 0, 0, 0.3353], ["Sb", "2a", 0, 0, 0], ["Se", "2d", 0.5, 0, 0.5], ["Se", "4j", 0.5, 0, 0.1597]]}}, "notes_on_the_results": {"notes": ["Through its 6 Se, Sn shares edges with 7 Sn and 5 Sb, and corners with 4 Sn (Sn–Se–Sn 178 to 180°) and 2 Sb. Through its 6 Se, Sb shares edges with 10 Sn and 2 Sb, and corners with 4 Sn and 2 Sb (Sb–Se–Sb 180°).", "No lower state came from starting with parallel or opposed spins."], "on_the_method": {"known_error": "On compounds with a large volume per atom in our tests, it missed measured formation enthalpies by 0.06 eV per atom and volumes by 1.7% on average. Its competing phases and elements may have used any of our builds. Put on one zero, their energies agreed within 0.13 meV per atom in nine of ten, but about one magnetic run in fifty ended in another state."}}, "run_times": {"relaxation_and_ground_state": ["The learned potential PET-MAD, first guess at the structure, which DFT may not use (6 atoms): 11 s on 4 vCPUs (Intel Xeon).", "r²SCAN+rVV10 single point, 7 runs (6 atoms): from 10 s (192 k-points, light settings) to 28 s (192 k-points, spin-polarised, light settings) on 4 vCPUs (Intel Xeon), summing to 1.8 min.", "r²SCAN+rVV10 single point, 4 runs (12 atoms, spin-polarised, light settings): from 8 s (128 k-points) to 14 s (120 k-points) on 16 vCPUs (Intel Xeon), summing to 42 s.", "r²SCAN+rVV10 relaxation, 3 runs (6 atoms): from 16 s (243 k-points, 9 steps) to 24 s (512 k-points, 7 steps) on 16 vCPUs (Intel Xeon), summing to 61 s.", "r²SCAN+rVV10 single point with band energies (6 atoms, 320 k-points, bands at 210 k-points): 11 s on 16 vCPUs (Intel Xeon).", "r²SCAN+rVV10 single point with density of states (6 atoms, 135 k-points, 1,080-point k-mesh for the density of states): 8 s on 16 vCPUs (Intel Xeon).", "r²SCAN+rVV10+SOC single point with density of states (6 atoms, 135 k-points, 1,080-point k-mesh for the density of states): 46 s on 16 vCPUs (Intel Xeon).", "Together these used 53 vCPU-minutes."]}}